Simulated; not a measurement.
{"formula": "CePO4", "space_group": "P2_1/c", "property": "magnetic ordering temperature, exchange couplings and magnons", "method": {"name": "r²SCAN+U (U = 1 eV on Ce) fit to collinear orders' energies, with a classical Monte Carlo", "program": "The DFT code and UppASD 6.0.2", "known_error": "Our tests had too few crystals with such spins to give its error."}, "notes": ["These values belong to the calculated collinear order, which may well not be the real one, and another order would have others.", "The couplings are from the energies of collinear orders, with the relaxed crystal held. 14 runs were made, in cells of up to 48 atoms. The k-meshes have 18 to 36 points.", "The Curie–Weiss temperature is much rougher than an ordering temperature, and can have the wrong sign where couplings compete.", "With the same couplings, quantum spins S would have mean-field and Curie–Weiss temperatures (S + 1)/S times as large as these classical ones.", "With a U the couplings and magnons may still be too strong. Classical spins order too low, which can hide that in the temperature.", "The remaining notes are on the crystal's structure and ground state.", "In our tests on UO₂, CeO₂ and CeF₃, the gap in r²SCAN+U was about 1 to 3 eV too narrow (against the measured gaps in Chen and Kaltsoyannis, J. Phys. Chem. C 126, 11426, 2022; Lukens et al., Chemical Science, 2023; and Itoh et al., Journal of Luminescence, 2009).", "r²SCAN+U can choose the wrong magnetic order, or give one to a crystal that really has none."], "caution": "Some of these results are doubtful; see the notes after them.", "structure": {"cell": {"a": 6.478, "b": 7.049, "c": 8.223, "beta": 126.26}, "sites": [["Ce", "4e", 0.1841, 0.1594, 0.2846], ["P", "4e", 0.3069, 0.6632, 0.1946], ["O", "4e", 0.1158, 0.6691, 0.6174], ["O", "4e", 0.1926, 0.5065, 0.2495], ["O", "4e", 0.3318, 0.6058, 0.0261], ["O", "4e", 0.4186, 0.2141, 0.1284]], "relaxed_in": "r²SCAN+U (U = 1 eV on Ce)", "starting_structure": "a measured one from the Crystallography Open Database"}, "values": {"curie_temperature_K": null}, "ground_state": {"method": "r²SCAN+U", "program": "dft", "energy_above_hull_meV_per_atom": 0, "magnetic_order": "ferromagnetic", "kind_of_order_is_decided_in_this_method": false}, "notes_on_the_results": {"notes": ["Because of the f moments of Ce, none of the figures below is given as a value.", "They are fitted to E = −Σ J e·e over pairs of unit vectors, so a positive J favours parallel spins. There are 7 couplings, out to 5.8 Å, which take in those of longer bonds. Of the couplings, 1 is too small to tell from none, and taken as none. The fit misses the energies by 0.00 meV per spin, where those energies span 0.14 meV per spin. The spins are Ce 1.0 μB, by the orders' net moments. Spin–orbit coupling is left out, and the functional describes the f moments of Ce badly, so what follows may be far from the truth.", "The chief couplings in meV, each with the first atom's number of such neighbours: Ce–Ce +0.04 (2 at 4.10 Å), +0.04 (1 at 4.15 Å), 0.00 (2 at 4.31 Å), −0.01 (1 at 4.41 Å), +0.01 (2 at 5.38 Å), 0.00 (2 at 5.68 Å).", "All of one atom's couplings add up to: Ce +0.12 meV.", "Cooled in UppASD, the model ends in another collinear order, 0.01 meV per spin below this order. That gain is 16.9% of the cooled state's energy. In that state the Ce–Ce pairs at 4.41 Å that are parallel in this order have a mean cosine of −1.00, and the Ce–Ce pairs at 5.68 Å that are parallel in this order have a mean cosine of −1.00.", "In a classical Monte Carlo (UppASD) the cooled state orders at 0.34 K, against 0.56 K in mean field. That state isn't the collinear order that was calculated. The Curie–Weiss temperature is +0.47 K.", "The remaining notes are on the crystal's structure and ground state.", "One compound that might be among its lowest competing phases, Ce₁₆O₂₇ (from the Materials Project, space group P1, with 86 atoms in its primitive cell), went uncalculated, so the energy above the hull may be too low.", "The magnetic order is undecided, since the lowest states are too close to rank with confidence.", "The gap depends on the order: in r²SCAN+U and on the same k-points, another state, with opposed spins and no net moment, has a gap that is 0.07 eV wider."]}, "run_times": {"this_property": ["r²SCAN+U single point, 14 runs (spin-polarised): from 30 s (24 atoms, 36 k-points) to 3.2 min (48 atoms, 24 k-points) on 16 vCPUs (AMD EPYC), summing to 17 min.", "UppASD, classical Heisenberg Monte Carlo temperature scan with the model's ground state (4 spins and 20 couplings per cell, supercells of some thousands of spins): 27 s on 16 vCPUs (AMD EPYC).", "Together these used 4.6 vCPU-hours."]}}